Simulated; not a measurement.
{"series": "Permittivity and gap: perovskite ATiO₃, as a (111) film at +2% biaxial strain", "what_changes": "A", "about": "These values are gathered from the members' own records, and the series may have further members that aren't given here. A pair of members is compared in the methods that have both. The methods disagree on it if two put it in opposite orders, each by more than any stated margin, and it's otherwise too close to tell if one is within that margin. Signs are counted likewise. A percentage is null where the mean size is within the margin. Agreement between methods doesn't show that they're right.", "quantities": [{"quantity": "1000 over the static permittivity normal to the film", "methods_and_checks": [{"for": ["Ba", "Pb"], "about": "DFT in VASP at 0 K, in small ordered cells, from structures that the learned potential PET-MAD proposed. Each functional has its own relaxations. A ferroelectric cell's permittivity is that of one frozen domain. So a dopant or strain that makes it more polar can lower it here, and yet raise it at room temperature, by bringing the Curie point nearer. No such permittivity has a check against measurements. Of the checks against measurements that bear on such cells, r²SCAN+rVV10 passed 2 and missed 3, as the members' records say."}, {"for": ["Ca"], "about": "DFT in VASP at 0 K, in small ordered cells, from structures that the learned potential PET-MAD proposed. Each functional has its own relaxations. A ferroelectric cell's permittivity is that of one frozen domain. So a dopant or strain that makes it more polar can lower it here, and yet raise it at room temperature, by bringing the Curie point nearer. No such permittivity has a check against measurements. Of the checks against measurements that bear on such cells, r²SCAN+rVV10 passed 2 and missed 3, as the members' records say. Undoped CaTiO₃'s permittivity in r²SCAN+rVV10 is about 290 to 590 along its axes, against a measured 170 at room temperature (quoted by Železný and others)."}, {"for": ["Sr"], "about": "DFT in VASP at 0 K, in small ordered cells, from structures that the learned potential PET-MAD proposed. Each functional has its own relaxations. A ferroelectric cell's permittivity is that of one frozen domain. So a dopant or strain that makes it more polar can lower it here, and yet raise it at room temperature, by bringing the Curie point nearer. No such permittivity has a check against measurements. Of the checks against measurements that bear on such cells, r²SCAN+rVV10 passed 2 and missed 3, as the members' records say. Undoped SrTiO₃ is slightly ferroelectric here in r²SCAN+rVV10 and PBEsol, but not in the LDA, so a change that undoes this can raise its permittivity. The real crystal isn't polar even when cold, because of its ions' quantum motion, which is left out here."}], "members": [{"member": "Ba", "note": "By formal charges, its ions' shifts give a polarisation in µC/cm² of 29.4 in r²SCAN+rVV10, 29.1 in PBEsol and 25 in the LDA. Its own record lists a doubt.", "r²SCAN+rVV10": 29.1, "PBEsol": 26.3, "LDA": 21.0}, {"member": "Ca", "note": "By formal charges, its ions' shifts give a polarisation in µC/cm² of 13.5 in r²SCAN+rVV10, 14.9 in PBEsol and 7.5 in the LDA. Its own record lists a doubt.", "r²SCAN+rVV10": 4.9, "PBEsol": 4.9, "LDA": 4.3}, {"member": "Pb", "note": "By formal charges, its ions' shifts give a polarisation in µC/cm² of 53.3 in r²SCAN+rVV10, 53.6 in PBEsol and 48.6 in the LDA. Its own record lists a doubt.", "r²SCAN+rVV10": 6.4, "PBEsol": 7.0, "LDA": 5.4}, {"member": "Sr", "note": "By formal charges, its ions' shifts give a polarisation in µC/cm² of 20.3 in r²SCAN+rVV10, 22.6 in PBEsol and 14.4 in the LDA. Its own record lists a doubt.", "r²SCAN+rVV10": 10.2, "PBEsol": 11.1, "LDA": 4.6}], "agreement": {"margin": 0.4, "all methods": {"on_each_member's_sign": {"agree": 4, "disagree": 0}, "on_each_pair's_order": {"agree": 4, "disagree": 1, "too_close_to_tell": 1}}, "PBEsol against r²SCAN+rVV10": {"on_each_member's_sign": {"agree": 4, "disagree": 0}, "on_each_pair's_order": {"agree": 6, "disagree": 0}, "mean_difference": -0.325, "mean_absolute_difference_as_percent_of_the_mean_size": 8.5, "mean_absolute_difference_in_changes_between_members_as_percent_of_their_mean_size": 15.3}, "LDA against r²SCAN+rVV10": {"on_each_member's_sign": {"agree": 4, "disagree": 0}, "on_each_pair's_order": {"agree": 4, "disagree": 1, "too_close_to_tell": 1}, "mean_difference": -3.83, "mean_absolute_difference_as_percent_of_the_mean_size": 30.2, "mean_absolute_difference_in_changes_between_members_as_percent_of_their_mean_size": 35.5}}}, {"quantity": "1000 over the mean static permittivity", "methods_and_checks": [{"for": ["Ba", "Pb"], "about": "DFT in VASP at 0 K, in small ordered cells, from structures that the learned potential PET-MAD proposed. Each functional has its own relaxations. A ferroelectric cell's permittivity is that of one frozen domain. So a dopant or strain that makes it more polar can lower it here, and yet raise it at room temperature, by bringing the Curie point nearer. No such permittivity has a check against measurements. Of the checks against measurements that bear on such cells, r²SCAN+rVV10 passed 2 and missed 3, as the members' records say."}, {"for": ["Ca"], "about": "DFT in VASP at 0 K, in small ordered cells, from structures that the learned potential PET-MAD proposed. Each functional has its own relaxations. A ferroelectric cell's permittivity is that of one frozen domain. So a dopant or strain that makes it more polar can lower it here, and yet raise it at room temperature, by bringing the Curie point nearer. No such permittivity has a check against measurements. Of the checks against measurements that bear on such cells, r²SCAN+rVV10 passed 2 and missed 3, as the members' records say. Undoped CaTiO₃'s permittivity in r²SCAN+rVV10 is about 290 to 590 along its axes, against a measured 170 at room temperature (quoted by Železný and others)."}, {"for": ["Sr"], "about": "DFT in VASP at 0 K, in small ordered cells, from structures that the learned potential PET-MAD proposed. Each functional has its own relaxations. A ferroelectric cell's permittivity is that of one frozen domain. So a dopant or strain that makes it more polar can lower it here, and yet raise it at room temperature, by bringing the Curie point nearer. No such permittivity has a check against measurements. Of the checks against measurements that bear on such cells, r²SCAN+rVV10 passed 2 and missed 3, as the members' records say. Undoped SrTiO₃ is slightly ferroelectric here in r²SCAN+rVV10 and PBEsol, but not in the LDA, so a change that undoes this can raise its permittivity. The real crystal isn't polar even when cold, because of its ions' quantum motion, which is left out here."}], "members": [{"member": "Ba", "note": "By formal charges, its ions' shifts give a polarisation in µC/cm² of 29.4 in r²SCAN+rVV10, 29.1 in PBEsol and 25 in the LDA. Its own record lists a doubt.", "r²SCAN+rVV10": 30.0, "PBEsol": 26.7, "LDA": 20.7}, {"member": "Ca", "note": "By formal charges, its ions' shifts give a polarisation in µC/cm² of 13.5 in r²SCAN+rVV10, 14.9 in PBEsol and 7.5 in the LDA. Its own record lists a doubt.", "r²SCAN+rVV10": 4.9, "PBEsol": 5.2, "LDA": 4.1}, {"member": "Pb", "note": "By formal charges, its ions' shifts give a polarisation in µC/cm² of 53.3 in r²SCAN+rVV10, 53.6 in PBEsol and 48.6 in the LDA. Its own record lists a doubt.", "r²SCAN+rVV10": 5.3, "PBEsol": 6.4, "LDA": 4.8}, {"member": "Sr", "note": "By formal charges, its ions' shifts give a polarisation in µC/cm² of 20.3 in r²SCAN+rVV10, 22.6 in PBEsol and 14.4 in the LDA. Its own record lists a doubt.", "r²SCAN+rVV10": 7.3, "PBEsol": 7.5, "LDA": 3.0}], "agreement": {"margin": 0.4, "all methods": {"on_each_member's_sign": {"agree": 4, "disagree": 0}, "on_each_pair's_order": {"agree": 3, "disagree": 2, "too_close_to_tell": 1}}, "PBEsol against r²SCAN+rVV10": {"on_each_member's_sign": {"agree": 4, "disagree": 0}, "on_each_pair's_order": {"agree": 5, "disagree": 0, "too_close_to_tell": 1}, "mean_difference": -0.425, "mean_absolute_difference_as_percent_of_the_mean_size": 10.3, "mean_absolute_difference_in_changes_between_members_as_percent_of_their_mean_size": 17.2}, "LDA against r²SCAN+rVV10": {"on_each_member's_sign": {"agree": 4, "disagree": 0}, "on_each_pair's_order": {"agree": 3, "disagree": 2, "too_close_to_tell": 1}, "mean_difference": -3.73, "mean_absolute_difference_as_percent_of_the_mean_size": 31.4, "mean_absolute_difference_in_changes_between_members_as_percent_of_their_mean_size": 38.7}}}, {"quantity": "the permittivity between fields of ±1 MV/cm normal to the film", "methods_and_checks": ["DFT in VASP at 0 K, in small ordered cells, from structures that the learned potential PET-MAD proposed. Each functional has its own relaxations. Of the checks against measurements that bear on such cells, r²SCAN+rVV10 passed none and missed 1, as the members' records say."], "members": [{"member": "Ba", "note": "Its own record lists a doubt.", "r²SCAN+rVV10": 34.5, "PBEsol": 38.0, "LDA": 48.4}, {"member": "Ca", "note": "The field switches it in r²SCAN+rVV10 and PBEsol. Its own record lists a doubt.", "r²SCAN+rVV10": 280.0, "PBEsol": 304.0, "LDA": 214.0}, {"member": "Pb", "note": "Its own record lists a doubt.", "r²SCAN+rVV10": 162.0, "PBEsol": 143.0, "LDA": 194.0}, {"member": "Sr", "note": "The field switches it in every functional. Its own record lists a doubt.", "r²SCAN+rVV10": 187.0, "PBEsol": 298.0, "LDA": 328.0}], "agreement": {"margin": 6.4, "all methods": {"on_each_member's_sign": {"agree": 4, "disagree": 0}, "on_each_pair's_order": {"agree": 5, "disagree": 1}}, "PBEsol against r²SCAN+rVV10": {"on_each_member's_sign": {"agree": 4, "disagree": 0}, "on_each_pair's_order": {"agree": 5, "disagree": 0, "too_close_to_tell": 1}, "mean_difference": 29.9, "mean_absolute_difference_as_percent_of_the_mean_size": 23.7, "mean_absolute_difference_in_changes_between_members_as_percent_of_their_mean_size": 53.9}, "LDA against r²SCAN+rVV10": {"on_each_member's_sign": {"agree": 4, "disagree": 0}, "on_each_pair's_order": {"agree": 5, "disagree": 1}, "mean_difference": 30.2, "mean_absolute_difference_as_percent_of_the_mean_size": 38.1, "mean_absolute_difference_in_changes_between_members_as_percent_of_their_mean_size": 83.9}}}, {"quantity": "the gap, in eV", "methods_and_checks": ["DFT in VASP at 0 K, in small ordered cells, from structures that the learned potential PET-MAD proposed. Each functional has its own relaxations, but for the hybrids and any G₀W₀, which are on the r²SCAN+rVV10 structures. Of the checks against measurements that bear on such cells, HSE06 passed 1 and missed none, as the members' records say."], "members": [{"member": "Ba", "note": "Its own record lists a doubt.", "r²SCAN+rVV10": 2.93, "PBEsol": 2.5, "LDA": 2.29, "HSE06": 4.05, "dielectric-dependent hybrid": 4.15}, {"member": "Ca", "note": "Its own record lists a doubt.", "r²SCAN+rVV10": 2.93, "PBEsol": 2.56, "LDA": 2.39, "HSE06": 4.1, "dielectric-dependent hybrid": 4.04}, {"member": "Pb", "note": "Its own record lists a doubt.", "r²SCAN+rVV10": 2.16, "PBEsol": 1.86, "LDA": 1.75, "HSE06": 3.01, "dielectric-dependent hybrid": 2.89}, {"member": "Sr", "note": "Its own record lists a doubt.", "r²SCAN+rVV10": 2.5, "PBEsol": 2.17, "LDA": 2.04, "HSE06": 3.62, "dielectric-dependent hybrid": 3.62}], "agreement": {"margin": 0.02, "all methods": {"on_each_member's_sign": {"agree": 4, "disagree": 0}, "on_each_pair's_order": {"agree": 5, "disagree": 1}}, "PBEsol against r²SCAN+rVV10": {"on_each_member's_sign": {"agree": 4, "disagree": 0}, "on_each_pair's_order": {"agree": 5, "disagree": 0, "too_close_to_tell": 1}, "mean_difference": -0.358, "mean_absolute_difference_as_percent_of_the_mean_size": 13.6, "mean_absolute_difference_in_changes_between_members_as_percent_of_their_mean_size": 15.7}, "LDA against r²SCAN+rVV10": {"on_each_member's_sign": {"agree": 4, "disagree": 0}, "on_each_pair's_order": {"agree": 5, "disagree": 0, "too_close_to_tell": 1}, "mean_difference": -0.513, "mean_absolute_difference_as_percent_of_the_mean_size": 19.5, "mean_absolute_difference_in_changes_between_members_as_percent_of_their_mean_size": 28.1}, "HSE06 against r²SCAN+rVV10": {"on_each_member's_sign": {"agree": 4, "disagree": 0}, "on_each_pair's_order": {"agree": 5, "disagree": 0, "too_close_to_tell": 1}, "mean_difference": 1.06, "mean_absolute_difference_as_percent_of_the_mean_size": 40.5, "mean_absolute_difference_in_changes_between_members_as_percent_of_their_mean_size": 35.0}, "dielectric-dependent hybrid against r²SCAN+rVV10": {"on_each_member's_sign": {"agree": 4, "disagree": 0}, "on_each_pair's_order": {"agree": 5, "disagree": 0, "too_close_to_tell": 1}, "mean_difference": 1.04, "mean_absolute_difference_as_percent_of_the_mean_size": 39.7, "mean_absolute_difference_in_changes_between_members_as_percent_of_their_mean_size": 54.0}}}]}